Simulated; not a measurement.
{"formula": "NaF", "space_group": "Fm-3m", "property": "the gap's shift by zero-point motion and by warming, and its slope", "method": {"name": "the gap with temperature, starting from the crystal as relaxed in r²SCAN", "program": "VASP 6.6.1; our DFT code; the learned potential PET-OMAD; the learned potential PET-MAD", "settings": {"functional": "r2SCAN"}, "run_in": "r²SCAN", "by_quantity": ["band gap: r²SCAN's gap plus its shift to 300 K, by r²SCAN's harmonic phonons, and in part a learned potential's expansion of a structure that it relaxed and DFT didn't", "slope of the gap with temperature, zero-point shift of the gap: r²SCAN's harmonic phonons, and in part a learned potential's expansion of a structure that it relaxed and DFT didn't"], "in_general": "Second-order perturbation theory (Allen, Heine and Cardona, non-adiabatic) shifts the ground state's band edges by PBEsol's or r²SCAN's harmonic phonons, corrected for long polar waves. Thermal expansion comes from a learned potential, which relaxes the crystal itself, and its effect from the ground state's method. Anharmonicity, spin–orbit coupling and excitons are omitted. PBE's zero-point shifts mostly lie within 25% of measured ones (Miglio and others, 2020), and slopes are usually too gentle. A run that names no functional takes r²SCAN where the tool allows that for the crystal, and otherwise PBEsol. In our tests on 15 crystals, r²SCAN's zero-point shifts were 40% over measured ones at the median. PBEsol's shifts are ABINIT's or Quantum ESPRESSO 7.5's, with our own pseudopotentials. r²SCAN's are VASP's, from displaced supercells. Our scripts join the sums and work out α, the expansion, supercells' force constants and, outside ABINIT, the longest waves."}, "caution": "Some of these results are doubtful; see the notes after them.", "values": {"zero-point_shift_of_the_gap_with_r²SCAN's_phonons_in_meV": -866, "shift_of_the_gap_at_300_K_from_the_static_crystal's_with_r²SCAN's_phonons_in_meV": -1189, "change_of_the_gap_with_temperature_near_300_K_with_r²SCAN's_phonons_in_meV/K": -1.93, "change_of_the_gap_with_temperature_near_300_K_at_a_fixed_lattice_with_r²SCAN's_phonons_in_meV/K": -1.343, "zero-point_shift_of_the_gap_at_a_fixed_lattice_with_r²SCAN's_phonons_in_meV": -762, "shift_of_the_gap_at_300_K_at_a_fixed_lattice_with_r²SCAN's_phonons_in_meV": -968, "band_gap_at_300_K_with_r²SCAN's_phonons_in_eV": 6.09, "Fröhlich_coupling_α_of_the_more_strongly_coupled_carrier_with_r²SCAN's_phonons": 11.3}, "structure": {"cell": {"a": 4.594}, "sites": [["Na", "4a", 0, 0, 0], ["F", "4b", 0.5, 0.5, 0.5]], "relaxed_in": "r²SCAN", "starting_structure": "a measured one from the Crystallography Open Database"}, "notes_on_the_results": {"notes": ["The gap with temperature, by the non-adiabatic theory of Allen, Heine and Cardona in VASP, with r²SCAN's electrons and harmonic phonons in the ground state's own cell. Between the ground state's band edges this calculation has a gap of 7.33 eV.", "At a fixed lattice, zero-point motion moves the valence edge (at Γ) by +520 meV and the conduction edge (at Γ) by −242, and so the gap by −762. At 300 K these are +653, −315 and −968 meV.", "For comparison, the long-range field of polar phonons alone would bind a hole by 596 meV (α = 11, with ⟨√m⟩² = 4.6 electron masses), and an electron by 212 meV (α = 4, with ⟨√m⟩² = 0.58 electron masses). That is Fröhlich's αħω, with ε∞ = 1.8, ε₀ = 4.5 and a mean polar phonon of 53 meV. The Born charges and ε∞ are by perturbation theory in our DFT code, with r²SCAN.", "The phonons' mean energy is 29 meV. The atoms' root mean square displacements along one axis at 0 and 300 K are, in pm: F 6.4 and 10.2; Na 6.1 and 10.1.", "The thermal expansion is by the quasi-harmonic approximation to first order, in the learned potential PET-OMAD, on a structure that the potential relaxed and DFT didn't. Put on the ground state's own cell, it changes the volume by +1.84% at 0 K and +3.98% at 300 K. In r²SCAN that moves the gap by −105 and −220 meV, with a slope of −0.587 meV/K near 300 K. A second learned potential, PET-MAD, gives its own expansion, likewise of a structure that it relaxed, by which the gap in r²SCAN moves by −102 and −201 meV, with a slope of −0.519 meV/K. Such potentials' expansions are typically 10 to 20% off measurement.", "In all, the gap lies −866 meV from the static crystal's at 0 K, and −1189 meV at 300 K. Near 300 K it changes by −1.930 meV/K: −1.343 by vibrations and −0.587 by expansion. With r²SCAN's static gap of 7.28 eV, that leaves 6.09 eV at 300 K.", "The phonons were calculated in one supercell, of 54 atoms and with one wave vector for its electrons, and interpolated to a mesh of 34×34×34, with a correction for longer polar waves. Halving that mesh moves the shifts at 0 and 300 K by 10 and 24 meV, and the slope by 0.10 meV/K. A hole couples so strongly that it may well trap itself, which this theory leaves out. The sum's broadening, of 20 meV, makes the polar phonons' part of the slope a tenth or two too steep."], "on_the_method": {"caveats": ["A hole couples so strongly that it may well trap itself, which this theory leaves out.", "A second learned potential, PET-MAD, gives its own expansion, likewise of a structure that it relaxed, by which the gap in r²SCAN moves by −102 and −201 meV, with a slope of −0.519 meV/K. Such potentials' expansions are typically 10 to 20% off measurement."]}}, "run_times": {"this_calculation": ["Our DFT code, r²SCAN single point, 8 runs (2 atoms): from 1 s (7×7×7 k-mesh) to 4 s (12×12×12 k-mesh) on 4 vCPUs (Intel Xeon), summing to 13 s.", "Our DFT code, r²SCAN DFPT permittivity and Born charges with their ground state (2 atoms, 7×7×7 k-mesh): 5 s on 4 vCPUs (Intel Xeon).", "The learned potential PET-OMAD, relaxation, and quasi-harmonic phonons in supercells (2-atom unit cell): 43 s on 4 vCPUs (AMD EPYC).", "Our DFT code, r²SCAN single point with band energies, 7 runs (2 atoms, 7×7×7 k-mesh, bands at 47 k-points): 1 s each on 4 vCPUs (Intel Xeon), summing to 7 s.", "The learned potential PET-MAD, relaxation, and quasi-harmonic phonons in supercells (2-atom unit cell): 54 s on 4 vCPUs (AMD EPYC)."]}}